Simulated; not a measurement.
{"formula": "Na3LiZr2Se6", "space_group": "C2/m", "property": "band gap", "method": {"name": "HSE06, without phonons or spin–orbit coupling, but for the values that name the coupling", "program": "dft", "known_error": "In our tests on 150 semiconductors to which it gave 1 to 4 eV, HSE06 missed the measured gap by 0.3 eV on average, and was up to about 1 eV too narrow in ionic ones."}, "notes": ["The change that spin–orbit coupling makes to the gap is from HSE06 made self-consistent with it.", "In our tests on 16 gaps under 4 eV, HSE06 with the coupling was 0.2 eV narrower than measured on average, and it can be 1 eV narrower in an ionic crystal.", "Coordinates of k are in the reciprocal axes of the conventional cell."], "structure": {"cell": {"a": 6.844, "b": 11.856, "c": 7.225, "beta": 108.46}, "sites": [["Na", "2a", 0, 0, 0], ["Na", "4g", 0, 0.3378, 0], ["Li", "2d", 0, 0.5, 0.5], ["Zr", "4h", 0, 0.1676, 0.5], ["Se", "4i", 0.2274, 0, 0.7215], ["Se", "8j", 0.2476, 0.3267, 0.7218]], "relaxed_in": "r²SCAN", "starting_structure": "a calculated one, made by putting other elements into a structure from the Materials Project or the Crystallography Open Database and relaxing it with the learned potential PET-OMat"}, "values": {"band_gap_eV": 1.95, "gap_type": "indirect", "valence_top_at": "Γ", "conduction_bottom_at": "zone-boundary point k = (0, 1, 0)", "least_direct_gap_eV": 2.16, "least_direct_gap_at": "zone-boundary point k = (0, 1, 0)", "band_gap_with_spin_orbit_eV": 1.8, "least_direct_gap_with_spin_orbit_eV": 2.13}, "ground_state": {"method": "r²SCAN", "program": "dft", "energy_above_hull_meV_per_atom": 0, "band_gap_eV": 1.54, "magnetic_order": "none"}, "run_times": {"this_property": ["HSE06 single point with band energies, 2 runs (12 atoms): 16 s (18 k-points, bands at 4 k-points) and 17 s (36 k-points, bands at 3 k-points) on 16 vCPUs (AMD EPYC).", "r²SCAN+SOC single point with band energies (12 atoms, 3×3×3 k-mesh, with a search for the band edges over many further k-points): 10 s on 16 vCPUs (AMD EPYC).", "HSE06+SOC single point with band energies (12 atoms, 18 k-points, bands at 1 k-point): 54 s on 16 vCPUs (AMD EPYC).", "Together these used 26 vCPU-minutes."]}}